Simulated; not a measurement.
{"molecule": "MnBr3", "what": "How manganese tribromide ionises, takes up an electron and breaks into ions, in the gas", "formula": "Br3Mn", "about": "Each species is calculated as one molecule in vacuum, in its lowest form found. Molecules are chosen to fill series, and some have never been made.", "series": ["The ions of MBr3, in the gas", "The ions of MnX3, in the gas", "The ions of MnBrₙ, in the gas", "Ions by the loss of Br from MBr3, in the gas", "Ions by the loss of X from MnX3, in the gas", "Ions by the loss of Br from MnBrₙ, in the gas"], "method": {"program": "PySCF 2.15.1, with density fitting. Our own code converges most of its orbitals, by direct minimisation, moves the atoms, and does some of its sums in a faster order.", "structures": "Relaxed in ωB97X-D3(BJ) and def2-TZVP (def2-SVP on C and H past 12 atoms), with core potentials beyond Kr, and with diffuse s and p functions for an anion. Differences of its forces gave the harmonic vibrations. Hirshfeld's charges and spins rest on spherical, spin-restricted Hartree–Fock atoms in their ground configurations, with fractional fillings.", "search": "A neutral's shapes, conformers and spins were searched with the learned potential OrbMol-v2, and then with DFT. Each ion was relaxed in its likely spins, first in def2-SVP, from the neutral's structure, from forms that the potential proposed and, with up to 8 atoms, from stretched and bent ones. It's the lowest form that any start reached, even if its bonds changed. Other isomers weren't searched for, and may lie lower.", "energies": "Differences of single points on those structures, with all electrons and scalar relativity (X2C), in x2c-TZVPPall with diffuse s, p and d functions (on H, x2c-TZVPall with a diffuse s). Each electronic state is the lowest found in ωB97X-D3(BJ), and the other methods start from it. Open shells are unrestricted, and so is a singlet where that was found to lower it. The main method is ωB97M-V, whose VV10 term is added after convergence, and B2GP-PLYP is a double hybrid. Each species has the spin that is lowest in ωB97M-V, unless all three other functionals put another lower. PBE0, and r²SCAN more so, tend to spread a hole or an extra electron too widely, which makes such ions too stable. An anion counts only if it holds its electron, in ωB97M-V and at its own structure, since the energy of one that doesn't depends on the basis.", "CCSD(T)": "On BHandHLYP's determinant of the same state, in x2c-QZVPPall with diffuse s to f functions (on H, x2c-TZVPPall with diffuse s and p). The empty orbitals are cut to the natural ones with fillings over about 10⁻⁴, and MP2 adds the rest. The valence is correlated, with the outer core of groups 1 to 12 and the filled d shell of groups 13 and 14. It isn't extrapolated to a complete basis.", "shared_terms": "Every method's value includes the same spin–orbit shift, from two-component X2C with Boettger's screening, in a split-valence basis, with 30% exact and 70% non-collinear Slater exchange, whose spin part is scaled where a transition metal's spin would otherwise change. In tests that scaling itself lowered a state by up to 0.14 eV (2% of an ionisation energy), and which states had it isn't recorded. The shift can also miss much of a degenerate level's lowering, which matters most in small radicals of heavy metals. Adiabatic values and thresholds are for 0 K, with the same unscaled zero-point energies. Vertical ones have none. An affinity is positive where the anion lies below the neutral.", "neutrals_whose_search_was_refined_in_PBE0-D3(BJ)_in_dft": ["MnBr3", "MnBr2"]}, "checks_against_measurements": ["On 24 measured vertical ionisation energies of transition metals' compounds (d⁰ and d¹⁰ halides and oxides, metallocenes and two carbonyls), ωB97M-V is off by a mean of 0.22 eV (2.3%), which passes the limit of 5% that was set beforehand, as do its trends. It had no case like this one, so this counts as unchecked.", "On 23 measured adiabatic ionisation energies of transition metals' compounds (small oxides, carbonyls, Cp compounds and three monofluorides), ωB97M-V is off by a mean of 0.22 eV (2.9%), which passes the limit of 5% that was set beforehand, as do its trends. It had no case like this one, so this counts as unchecked.", "On 36 measured adiabatic electron affinities of transition metals' compounds (mostly oxides and carbonyls, with only two halides), ωB97M-V is off by a mean of 0.20 eV (9.8%), which passes the limit of 12% that was set beforehand, as do its trends. It had no case like this one, so this counts as unchecked.", "On 14 measured vertical detachment energies (two thirds of them of metal halides' closed-shell anions), ωB97M-V is off by a mean of 0.13 eV (2.7%), but that is too few to judge. It gave no value for 1 more. Its mean signed error is -2.0%, and its largest is 0.22 eV. Its differences between related molecules are 17% off, and 5 of the 5 that are clearly not zero have the right sign. The other methods' mean errors are PBE0-D3(BJ) 11.1% on 14, r²SCAN-D4 15.0% on 14, B2GP-PLYP-D3(BJ) 5.4% on 14, CCSD(T) 1.2% on 14.", "On 16 measured thresholds of dissociative ionisation (of halomethanes, three hydrides and three carbonyls), ωB97M-V is off by a mean of 0.25 eV (2.1%), which passes the limit of 3% that was set beforehand, as do its trends. It had no case like this one, so this counts as unchecked.", "Vertical affinities and the other thresholds have no check of their own."], "check_of_the_search": "120 of these molecules, of up to 25 atoms, were drawn at random and calculated again from other starts, with twice the search. Of 63 main-group ones, 59 kept their ionisation energies and adiabatic affinity within 0.05 eV (about 0.5% of an ionisation energy), and in 1 a value changed by over 0.2 eV or only one search found the ion. Of 57 with a transition metal, 54 kept their ionisation energies and adiabatic affinity within 0.05 eV (about 0.5% of an ionisation energy), and in none a value changed by over 0.2 eV or only one search found the ion.", "check_in_a_second_code": "Psi4 1.11 repeated ωB97M-V's single points for 56 small molecules drawn at random, from its own first guess and with no search for the electronic state. Of 99 adiabatic ionisation energies and affinities, 88 agree within 0.02 eV (about 0.2% of an ionisation energy, or 1% of an affinity), and 9 differ by over 0.1 eV. In 8 of those Psi4's total energies are the higher, as they would be if it stopped in a higher state. The median difference is 0.3 meV. ", "doubts": ["Some of these results are doubtful; see the notes after them."], "ionisation": {"vertical_ionisation_energy": {"eV": {"ωB97M-V": 10.27, "PBE0-D3(BJ)": 10.09, "r²SCAN-D4": 9.75, "B2GP-PLYP-D3(BJ)": 10.33, "CCSD(T)": 10.36}, "agreement": "They agree on its sign, and span 0.61 eV (6% of ωB97M-V's).", "of_which_eV": {"spin–orbit": -0.08}}, "adiabatic_ionisation_energy": {"the_ion_is": "rearranged", "eV": {"ωB97M-V": 9.37, "PBE0-D3(BJ)": 9.48, "r²SCAN-D4": 9.96, "B2GP-PLYP-D3(BJ)": 9.3, "CCSD(T)": 9.35}, "agreement": "They agree on its sign, and span 0.66 eV (7% of ωB97M-V's).", "of_which_eV": {"zero-point": -0.01, "spin–orbit": 0.01}}, "the_ion's_relaxation_from_the_neutral's_structure_in_ωB97M-V_eV": -0.98, "the_orbital_that_is_emptied_in_ωB97M-V": {"percent_on": {"Br 4p": 97}, "rms_radius_Å": 2.3, "without_that_electron_it_is_a": "quartet"}, "notes": ["MnBr3⁺ has 1 new Br–Br contact at a bonding distance (2.30 Å).", "A spectrum is unlikely to show the adiabatic value, since that form is so unlike the neutral, and a barrier may lie between them.", "In the search's def2-SVP, the lowest form with the neutral's bonds is a quartet 0.5 eV higher, which may not be a minimum."]}, "attachment": {"vertical_electron_affinity": {"eV": {"ωB97M-V": 4.23, "PBE0-D3(BJ)": 3.97, "r²SCAN-D4": 3.61, "B2GP-PLYP-D3(BJ)": 4.23, "CCSD(T)": 4.28}, "agreement": "They agree on its sign, and span 0.67 eV (16% of ωB97M-V's).", "of_which_eV": {"spin–orbit": -0.03}}, "adiabatic_electron_affinity": {"eV": {"ωB97M-V": 4.84, "PBE0-D3(BJ)": 4.54, "r²SCAN-D4": 4.13, "B2GP-PLYP-D3(BJ)": 4.89, "CCSD(T)": 4.89}, "agreement": "They agree on its sign, and span 0.76 eV (16% of ωB97M-V's).", "of_which_eV": {"zero-point": 0.01, "spin–orbit": -0.02}}, "anion's_vertical_detachment_energy": {"eV": {"ωB97M-V": 5.21, "PBE0-D3(BJ)": 4.81, "r²SCAN-D4": 4.44, "B2GP-PLYP-D3(BJ)": 5.2, "CCSD(T)": 5.29}, "agreement": "They agree on its sign, and span 0.85 eV (16% of ωB97M-V's).", "of_which_eV": {"spin–orbit": -0.14}}, "the_ion's_relaxation_from_the_neutral's_structure_in_ωB97M-V_eV": -0.59, "the_extra_electron's_orbital_in_the_relaxed_anion_in_ωB97M-V": {"percent_on": {"Br 4p": 77, "Mn 3d": 22}, "rms_radius_Å": 2.4, "without_that_electron_it_is_a": "quintet"}}, "breaking": {"a_threshold_is": "The least energy that an electron has to bring, for two parts at rest in their lowest forms. An ion can appear later than that, since no barrier or rate of breaking is calculated, and attachment happens only at the molecule's resonances, which aren't calculated either. A negative threshold means that the step gives out energy. To break a bond into neutrals or an ion pair, an electron usually has to excite the molecule first, which can take several eV more than the energy given. Only the breaks that are listed were calculated, and another, such as one within a ligand or the loss of H2 or HX, may need less.", "breaks": [{"parts": [{"species": "MnBr2", "name": "manganese dibromide", "spins": {"MnBr2": "sextet", "MnBr2⁺": "quintet", "MnBr2⁻": "quintet"}, "in_ωB97M-V_eV": {"adiabatic ionisation energy": 10.28, "adiabatic electron affinity": 1.7}}, {"species": "Br", "name": "bromine atom", "spins": {"Br": "doublet", "Br⁺": "triplet", "Br⁻": "singlet"}, "in_ωB97M-V_eV": {"adiabatic ionisation energy": 11.71, "adiabatic electron affinity": 3.23}}], "thresholds": [{"bond dissociation energy at 0 K": "MnBr3 → MnBr2 + Br", "eV": {"ωB97M-V": 0.99, "PBE0-D3(BJ)": 1.26, "r²SCAN-D4": 1.74, "B2GP-PLYP-D3(BJ)": 0.95, "CCSD(T)": 0.97}, "agreement": "They agree on its sign, and span 0.79 eV (80% of ωB97M-V's).", "of_which_eV": {"zero-point": -0.03, "spin–orbit": -0.13}}, {"dissociative ionisation": "e⁻ + MnBr3 → MnBr2⁺ + Br + 2 e⁻", "eV": {"ωB97M-V": 11.27, "PBE0-D3(BJ)": 11.4, "r²SCAN-D4": 11.8, "B2GP-PLYP-D3(BJ)": 11.27, "CCSD(T)": 11.39}, "agreement": "They agree on its sign, and span 0.53 eV (5% of ωB97M-V's).", "of_which_eV": {"zero-point": -0.03, "spin–orbit": -0.15}, "dissociation_energy_of_MnBr3⁺_into_these_in_ωB97M-V_eV": 1.9}, {"dissociative ionisation": "e⁻ + MnBr3 → MnBr2 + Br⁺ + 2 e⁻", "eV": {"ωB97M-V": 12.7, "PBE0-D3(BJ)": 13.01, "r²SCAN-D4": 13.55, "B2GP-PLYP-D3(BJ)": 12.62, "CCSD(T)": 12.64}, "agreement": "They agree on its sign, and span 0.93 eV (7% of ωB97M-V's).", "of_which_eV": {"zero-point": -0.03, "spin–orbit": -0.18}, "dissociation_energy_of_MnBr3⁺_into_these_in_ωB97M-V_eV": 3.33}, {"dissociative attachment": "e⁻ + MnBr3 → MnBr2⁻ + Br", "eV": {"ωB97M-V": -0.72, "PBE0-D3(BJ)": -0.15, "r²SCAN-D4": 0.33, "B2GP-PLYP-D3(BJ)": -0.4, "CCSD(T)": -0.47}, "agreement": "They disagree on its sign, and span 1.05 eV (146% of ωB97M-V's).", "of_which_eV": {"zero-point": -0.03, "spin–orbit": -0.13}, "dissociation_energy_of_MnBr3⁻_into_these_in_ωB97M-V_eV": 4.13}, {"dissociative attachment": "e⁻ + MnBr3 → MnBr2 + Br⁻", "eV": {"ωB97M-V": -2.24, "PBE0-D3(BJ)": -2.0, "r²SCAN-D4": -1.59, "B2GP-PLYP-D3(BJ)": -2.28, "CCSD(T)": -2.29}, "agreement": "They agree on its sign, and span 0.70 eV (31% of ωB97M-V's).", "of_which_eV": {"zero-point": -0.03, "spin–orbit": 0.02}, "dissociation_energy_of_MnBr3⁻_into_these_in_ωB97M-V_eV": 2.6}, {"ion pair": "e⁻ + MnBr3 → MnBr2⁺ + Br⁻ + e⁻", "eV": {"ωB97M-V": 8.04, "PBE0-D3(BJ)": 8.14, "r²SCAN-D4": 8.47, "B2GP-PLYP-D3(BJ)": 8.04, "CCSD(T)": 8.13}, "agreement": "They agree on its sign, and span 0.43 eV (5% of ωB97M-V's).", "of_which_eV": {"zero-point": -0.03, "spin–orbit": 0.01}}]}], "notes": ["In ωB97M-V the lowest dissociative ionisation here is e⁻ + MnBr3 → MnBr2⁺ + Br + 2 e⁻, at 11.27 eV. It's the lowest in the other methods too.", "In ωB97M-V the lowest dissociative attachment here is e⁻ + MnBr3 → MnBr2 + Br⁻, at -2.24 eV. It's the lowest in the other methods too."]}, "structures": [{"species": "MnBr3", "spin": "quintet", "⟨S²⟩_in_ωB97M-V": 6.21, "in_ωB97X-D3(BJ)": {"parts": [{"part": "Mn", "count": 1, "Hirshfeld_charge_e": 0.38, "Hirshfeld_spin": 3.97}, {"part": "Br", "count": 2, "distances_Å": {"Mn–Br": 2.28}, "Hirshfeld_charge_e": -0.14, "Hirshfeld_spin": 0.04}, {"part": "Br", "count": 1, "distances_Å": {"Mn–Br": 2.277}, "Hirshfeld_charge_e": -0.09, "Hirshfeld_spin": -0.04}], "angles_degrees": {"Br–Mn–Br": [107, 146]}, "zero_point_energy_eV": 0.071, "harmonic_wavenumbers_cm⁻¹": "33 70 88 214 336 406", "atoms_Å": "Mn 0.000 0.000 0.000; Br -0.351 -2.230 -0.322; Br -0.507 2.121 -0.667; Br 1.498 0.194 1.704"}}, {"species": "MnBr3⁺", "spin": "sextet", "⟨S²⟩_in_ωB97M-V": 8.76, "spins_relaxed": ["doublet", "quartet", "sextet"], "starts_relaxed": {"by the learned potential": 40, "by DFT": 16}, "in_ωB97X-D3(BJ)": {"parts": [{"part": "Mn", "count": 1, "Hirshfeld_charge_e": 0.55, "Hirshfeld_spin": 4.7}, {"part": "Br", "count": 1, "distances_Å": {"Mn–Br": 2.258}, "Hirshfeld_charge_e": -0.11, "Hirshfeld_spin": 0.18}, {"part": "Br", "count": 2, "distances_Å": {"Mn–Br": 2.657}, "Hirshfeld_charge_e": 0.28, "Hirshfeld_spin": 0.06}], "angles_degrees": {"Br–Mn–Br": [51, 153, 155]}, "zero_point_energy_eV": 0.063, "harmonic_wavenumbers_cm⁻¹": "23 37 100 133 336 386", "atoms_Å": "Mn 0.000 0.000 0.000; Br -0.650 -2.104 -0.502; Br -0.272 2.637 0.177; Br 1.716 1.792 0.970"}}, {"species": "MnBr3⁻", "spin": "sextet", "⟨S²⟩_in_ωB97M-V": 8.76, "spins_relaxed": ["doublet", "quartet", "sextet"], "starts_relaxed": {"by the learned potential": 26, "by DFT": 9}, "in_ωB97X-D3(BJ)": {"parts": [{"part": "Mn", "count": 1, "Hirshfeld_charge_e": 0.25, "Hirshfeld_spin": 4.65}, {"part": "Br", "count": 3, "distances_Å": {"Mn–Br": 2.435}, "Hirshfeld_charge_e": -0.42, "Hirshfeld_spin": 0.12}], "angles_degrees": {"Br–Mn–Br": [120]}, "zero_point_energy_eV": 0.059, "harmonic_wavenumbers_cm⁻¹": "56 57 90 177 287 287", "atoms_Å": "Mn 0.000 0.000 0.000; Br -0.729 -2.189 -0.776; Br -0.866 2.018 -1.055; Br 1.604 0.176 1.823"}}], "notes_on_the_results": {"doubts": ["In ωB97M-V, MnBr2⁺ is a mixture of spins (⟨S²⟩ is 6.80, against 6.00 for a pure quintet), and no energy is corrected for that.", "In the reference determinant of B2GP-PLYP-D3(BJ), MnBr2⁻ is a mixture of spins (⟨S²⟩ is 6.62, against 6.00 for a pure quintet), which makes B2GP-PLYP-D3(BJ) less sure.", "In ωB97M-V, MnBr3⁺ at the neutral's structure is a mixture of spins (⟨S²⟩ is 5.04, against 3.75 for a pure quartet), and no energy is corrected for that.", "In the reference determinant of CCSD(T), MnBr3 at the anion's structure is a mixture of spins (⟨S²⟩ is 6.65, against 6.00 for a pure quintet), which makes CCSD(T) and B2GP-PLYP-D3(BJ) less sure.", "In r²SCAN-D4 the adiabatic ionisation energy is above the vertical one, by up to 0.14 eV in electronic energy, which a method's own lowest structures and states couldn't give. These are single points on ωB97X-D3(BJ)'s, so at least one of the two values is poor there."]}, "run_times": ["ωB97X-D3(BJ) relaxations of a neutral species, with its vibrations, and its single points in four functionals and with spin–orbit coupling, and its ions at that structure, its Hartree–Fock orbitals and its dipole in small fields, in PySCF, 3 runs (1 to 4 atoms): 18 to 1,727 s each on 4 vCPUs (AMD EPYC).", "CCSD(T) in a quadruple-zeta basis, in PySCF, 6 runs (4 atoms): 526 to 1,330 s each on 16 vCPUs (AMD EPYC, Intel Xeon).", "search over the ions' shapes, conformers and spins, with the learned potential OrbMol-v2, 2 runs (3 to 4 atoms): 18 to 32 s each on 4 vCPUs (AMD EPYC).", "ωB97X-D3(BJ) relaxations of a cation, with its vibrations, and its single points in four functionals and with spin–orbit coupling, in PySCF, 3 runs (1 to 4 atoms): 17 to 4,506 s each on 4 vCPUs (AMD EPYC).", "ωB97X-D3(BJ) relaxations of an anion, with its vibrations, and its single points in four functionals and with spin–orbit coupling, in PySCF, 3 runs (1 to 4 atoms): 22 to 2,377 s each on 4 vCPUs (AMD EPYC).", "CCSD(T) in a quadruple-zeta basis, in PySCF, 6 runs (3 atoms): 179 to 351 s each on 8 vCPUs (AMD EPYC).", "CCSD(T) in a quadruple-zeta basis, in PySCF, 3 runs (1 atoms): 13 to 16 s each on 4 vCPUs (AMD EPYC)."]}